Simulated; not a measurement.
{"formula": "Sc3Te4", "space_group": "R3m", "property": "orbital make-up of the electronic states", "method": {"name": "r²SCAN+rVV10, with Löwdin's projections of the states", "program": "our DFT code", "known_error": "In our tests on 61 crystals, our DFT code and VASP agreed within 0.05 eV on a centre and 1 point on a share nine times in ten, but another choice of orbitals often changes a share by 10 to 60% of itself, and typically moves a centre by 0.1 eV, or by 0.3 for an early metal's d and 0.7 for a metal's p."}, "notes": ["Our DFT code projects the states on free atoms' orbitals, made orthogonal by Löwdin's method, and our own script averages over energy, so counts and shares are approximate.", "A shell's centre is the mean energy of the middle 80% of its filled states, over all its element's atoms, and its marks are the means around their 10% and 90% points. Its count includes its share of the bonds, so a formally empty shell has one too.", "Energies are from the Fermi level, and states are counted down to −17 eV. A shell may have gaps between its marks, so its centre is a mean and needn't be a level. Weight in a distant band can pull a mark far out, and the centre too.", "Densities of states are of both spins, and are converged to about 5%, except beside narrow peaks and in dips. Those at the Fermi level are averaged over about 0.1 eV, so beside a steep edge they take in its tail.", "The rest of the states lies in shells that aren't named, such as most elements' outer s, or in no orbital, as between the atoms. Most metals' empty p shells aren't projected on, so their neighbours' counts and shares take in part of that weight.", "The d shell of Sc is wide enough to take in part of the neighbours' states, so its weight in the filled states and at the Fermi level can be too high.", "These states are calculated without spin–orbit coupling, which would split Te 5p."], "values": {"filled_shells": {"Sc 3d": {"electrons_per_atom": 1.8, "centre_eV": -2.95, "lower_mark_eV": null, "upper_mark_eV": -0.5}, "Te 5s": {"electrons_per_atom": 1.8, "centre_eV": -11.85, "lower_mark_eV": -12.9, "upper_mark_eV": -10.2}, "Te 5p": {"electrons_per_atom": 4.6, "centre_eV": -3.47, "lower_mark_eV": -5.4, "upper_mark_eV": -1.9}}, "states_at_the_fermi_level_per_eV_per_atom": 0.34, "mean_states_per_eV_per_atom_in_ranges_from_the_fermi_level": {"−1.5 to 0 eV": 0.14, "−0.3 to 0 eV": 0.27, "0 to 0.3 eV": 0.4, "0 to 1.5 eV": 1.22}, "shares_at_the_fermi_level_percent": {"Sc 3d": 83, "Te 5p": 10, "the rest": 7}, "states_at_the_fermi_level_per_eV_per_atom_of_its_element": {"Sc 3d": 0.67, "Te 5s": 0.003, "Te 5p": 0.059}}, "structure": {"cell": {"a": 4.122, "c": 41.001}, "sites": [["Sc", "3a", 0, 0, 0], ["Sc", "3a", 0, 0, 0.0886], ["Sc", "3a", 0, 0, 0.5099], ["Te", "3a", 0, 0, 0.2142], ["Te", "3a", 0, 0, 0.3799], ["Te", "3a", 0, 0, 0.63], ["Te", "3a", 0, 0, 0.7976]], "relaxed_in": "r²SCAN+rVV10", "starting_structure": "a calculated one from the Materials Project"}, "ground_state": {"method": "r²SCAN+rVV10", "program": "our DFT code", "energy_above_hull_meV_per_atom": 84, "magnetic_order": "none"}, "notes_on_the_results": {"notes": ["Part of Sc 3d lies far down, among the s bands, which pull its lower mark down to −7.6 eV, so that isn't given as a value.", "Within 1.5 eV of the Fermi level the density of states, per eV and atom and averaged over about 0.1 eV, is highest (1.95) at +1.10 eV. Unaveraged, it is under 0.002, as in a gap or a very light band, from about −1.02 to −0.67 eV.", "The remaining notes are on the crystal's structure and ground state.", "The crystal lies 84 meV per atom above another structure of this formula, one built by analogy with a form of Y₃Te₄, in space group Pbam."]}, "run_times": {"this_property": ["Our DFT code, r²SCAN+rVV10 single point with density of states (7 atoms, 10×10×10 k-mesh, 18×18×18 k-mesh for the density of states): 74 s on 16 vCPUs (AMD EPYC)."]}}